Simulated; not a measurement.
{"formula": "NaGe3P3", "space_group": "Pmc2_1", "property": "lattice thermal conductivity", "of": {"temperature_K": 300}, "method": {"name": "the phonons' Boltzmann equation with three-phonon, four-phonon and isotope scattering, and wave-like tunnelling between branches, on forces from r²SCAN", "program": "The DFT code, phono3py 4.13 and FourPhonon 1.3, with our own scripts for the force constants", "known_error": "In our test of r²SCAN near 300 K on 44 crystals that are bonded in three dimensions, it lay typically 13% above single crystals' measured values and 50% above polycrystals', and one in ten was off by a factor of 2."}, "notes": ["The conductivity is a mean over directions, for the perfect lattice as it is at 0 K, whether or not that survives to this temperature.", "The force constants were fitted to the forces in 100 randomly displaced supercells, with Born charges found by perturbation theory with r²SCAN.", "The strongest bonds set the cubic forces' share, which says little of a loosely held atom.", "The carriers' medians are weighted by the heat that each mode carries, and that of the free path needn't be the product of the other two. These medians follow whichever modes still carry the heat, so more scattering can raise them.", "The carriers' speed along a direction is only its part that way, and the figures that name no direction are of the mean.", "Branches are counted from the lowest at each wavevector.", "The phonons' mesh has 595 wavevectors, and a listed mode's share of the heat is that of all its equivalent wavevectors together. The modes nearest Γ also stand for the longer waves that the mesh misses, so their shares, and those of the lowest frequencies, depend on the mesh.", "Tunnelling between branches is in the conductivity, and is left out of the shares of the heat and of the medians.", "An element's sites are numbered in the order in which the structure lists them.", "Wavevectors q are in the reciprocal axes of the conventional cell.", "The remaining notes are on the crystal's structure and ground state.", "The gap in r²SCAN is typically 20 to 30% too narrow, by our tests."], "values": {"conductivity_W_per_m_K": 4.3, "conductivity_by_axis_W_per_m_K": {"a": 10, "b": 0.81, "c": 2.0}, "isotopically_pure_conductivity_W_per_m_K": 4.4, "conductivity_in_100_nm_grains_W_per_m_K": 2.9, "conductivity_by_axis_within_one_100_nm_grain_W_per_m_K": {"a": 7.0, "b": 0.56, "c": 1.3}, "frequency_below_which_heat_is_carried_in_100_nm_grains_cm-1": {"50%": 70, "90%": 146}, "percent_of_heat_by_the_lowest_three_branches_in_100_nm_grains": 42, "lattice_thermal_diffusivity_mm2_per_s": 2.6, "isochoric_heat_capacity_MJ_per_m3_K": 1.63, "heat_carriers": {"median_free_path_nm": 28, "median_speed_km_per_s": 2.3, "median_lifetime_ps": 11, "percent_of_heat_capacity_that_carries_half_the_heat": 1.6}, "heat_carriers_along_the_best_direction": {"median_speed_km_per_s": 2.3, "median_lifetime_ps": 11, "percent_of_heat_capacity_that_carries_half_the_heat": 1.5}, "heat_carriers_along_the_worst_direction": {"median_speed_km_per_s": 1.1, "median_lifetime_ps": 17, "percent_of_heat_capacity_that_carries_half_the_heat": 0.25}, "frequency_below_which_heat_is_carried_cm-1": {"50%": 60, "90%": 132}, "percent_of_heat_by_frequency_cm-1": {"0 to 20": 13, "20 to 40": 20, "40 to 60": 16, "60 to 80": 20, "80 to 100": 11, "100 to 120": 5, "120 to 140": 6, "140 to 160": 3, "160 to 180": 2, "over 180": 4}, "percent_of_heat_by_branch": {"1": 15, "2": 20, "3": 18, "4": 9, "5": 9, "6": 6, "7 to 42": 23}, "modes_that_carry_the_most_heat": [{"branch": 3, "at": "q = (1/17, 0, 0)", "equivalent_wavevectors": 2, "frequency_cm-1": 33, "speed_km_per_s": 5.9, "lifetime_ps": 84, "percent_of_heat": 5.5}, {"branch": 2, "at": "q = (1/17, 0, 0)", "equivalent_wavevectors": 2, "frequency_cm-1": 16, "speed_km_per_s": 3.1, "lifetime_ps": 240, "percent_of_heat": 4.3}, {"branch": 2, "at": "q = (0, 0, 1/5)", "equivalent_wavevectors": 2, "frequency_cm-1": 19, "speed_km_per_s": 2.9, "lifetime_ps": 180, "percent_of_heat": 3.4}, {"branch": 3, "at": "q = (1/17, 1/7, 0)", "equivalent_wavevectors": 4, "frequency_cm-1": 35, "speed_km_per_s": 5.4, "lifetime_ps": 18, "percent_of_heat": 1.8}, {"branch": 3, "at": "q = (1/17, 0, 1/5)", "equivalent_wavevectors": 4, "frequency_cm-1": 41, "speed_km_per_s": 4.9, "lifetime_ps": 21, "percent_of_heat": 1.8}, {"branch": 1, "at": "q = (1/17, 1/7, 0)", "equivalent_wavevectors": 4, "frequency_cm-1": 18, "speed_km_per_s": 2.6, "lifetime_ps": 76, "percent_of_heat": 1.8}, {"branch": 3, "at": "q = (1/17, 1/7, 1/5)", "equivalent_wavevectors": 8, "frequency_cm-1": 43, "speed_km_per_s": 4.8, "lifetime_ps": 12, "percent_of_heat": 1.7}, {"branch": 4, "at": "q = (2/17, 0, 0)", "equivalent_wavevectors": 2, "frequency_cm-1": 63, "speed_km_per_s": 5.1, "lifetime_ps": 35, "percent_of_heat": 1.3}], "heat_capacity_weighted_anharmonic_linewidth_percent_of_frequency": 1.1, "cubic_forces_at_classical_thermal_displacements_percent_of_harmonic": 16, "four_phonon_percent_of_heat_carrying_phonons_scattering": 12, "tunnelling_percent_of_conductivity": 2}, "structure": {"cell": {"a": 3.63, "b": 8.412, "c": 10.444}, "sites": [["Na", "2a", 0, 0.1345, 0], ["Ge", "2a", 0, 0.2053, 0.2854], ["Ge", "2a", 0, 0.502, 0.8508], ["Ge", "2b", 0.5, 0.317, 0.5853], ["P", "2a", 0, 0.2725, 0.7209], ["P", "2b", 0.5, 0.129, 0.4226], ["P", "2b", 0.5, 0.434, 0.9875]], "relaxed_in": "r²SCAN", "starting_structure": "a measured one from the Crystallography Open Database"}, "ground_state": {"method": "r²SCAN", "program": "dft", "energy_above_hull_meV_per_atom": 0, "magnetic_order": "none"}, "notes_on_the_results": {"notes": ["The conductivity would be 19% higher without four-phonon scattering, and 8% lower in the relaxation-time approximation.", "Our own correction for the longest sound waves, which phono3py's mesh samples poorly, gives 10% of the conductivity.", "The grains' walls are taken to scatter every phonon. The conductivity in grains includes 0.11 W/(m K) of tunnelling, which was calculated again with the walls' scattering added to the modes' widths. The values by axis within one grain include tunnelling.", "By the fitted force constants, the lowest optical mode at Γ is 47 cm⁻¹, moving the atoms mostly along b, with 71% of its kinetic energy on Ge (40% on Ge1 and 26% on Ge2) and 20% on P; and the lowest mode of the waves that double the cell, at q = (0, 1/2, 0), is 23 cm⁻¹, moving the atoms mostly along c, with 67% of its kinetic energy on Ge (27% on Ge2 and 22% on Ge3) and 27% on P (12% on P3). Under 40 cm⁻¹ the fit can be off by tens of cm⁻¹, and can hide a weak instability. A mode can be low because its atoms are heavy, so these shares needn't show which atom is held most loosely.", "A separate calculation of its harmonic spectrum, by frozen waves, found no imaginary mode at its own wavevectors."]}, "run_times": {"this_property": ["Drawing of randomly displaced supercells: 1 s on 4 vCPUs (AMD EPYC).", "r²SCAN single point, 104 runs: from 6 s (42 atoms, 2×2×2 k-mesh) to 39 s (70 atoms, 18 k-points) on 16 vCPUs, summing to 24 min.", "r²SCAN DFPT permittivity and Born charges with their ground state (14 atoms, 60 k-points, 420-point k-mesh for the density and further k-points of its own for the field's response): 94 s on 16 vCPUs (AMD EPYC).", "phono3py and FourPhonon, phonon Boltzmann transport with three-phonon scattering and randomly sampled four-phonon processes, after a fit of force constants to given forces (14 atoms, 595 three-phonon q-points): 3.7 min on 16 vCPUs (Intel Xeon).", "Together these used 7.7 vCPU-hours."]}}